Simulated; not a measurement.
{"formula": "Co5Sn7", "space_group": "I4mm", "property": "surface energy and work function", "of": {"face": "(1 1 0)", "terminations": ["2 Sn, with Sn at 0.42 Å beneath it as cut", "Sn, with 2 Co at 1.14 Å beneath it as cut"]}, "method": {"name": "r²SCAN on a slab", "program": "dft"}, "notes": ["The cut breaks 22.0 Co–Sn (2.61 to 2.79 Å) and 16.5 Sn–Sn (3.01 to 3.23 Å) bonds per nm², for the two new faces together.", "The slab's two sides differ, so its energy and stress are their means, and any pair of numbers is in the order of the terminations.", "The slab is bare and stoichiometric. A learned potential (PET-OMat) chose its cut and starting positions, from which r²SCAN relaxed it, with its middle held.", "The values leave out spin–orbit coupling.", "The remaining notes are on the crystal's structure and ground state.", "r²SCAN puts the magnetic metals Cr, Fe and Co too low in energy beside many of their compounds, so one that has been made can seem unstable, most of all where that element is among its competing phases. r²SCAN puts grey tin, the reference for Sn, about 0.1 eV per atom too far below white tin, the metal (against the real difference in Mehl et al., arXiv:2010.07168). So a metal's formation energy can be about 0.1 eV too high for each Sn atom, as our fit to measured intermetallics also finds, with a wide scatter. That changes its energy above the hull only where elemental Sn is a competing phase.", "r²SCAN can give a metal moments that are too large, or that the real one lacks, and can choose the wrong order."], "caution": "Some of these results are doubtful; see the notes after them.", "values": {"mean_surface_energy_J_per_m2": null, "work_function_eV": null}, "structure": {"cell": {"a": 8.245, "c": 6.248}, "sites": [["Co", "2a", 0, 0, 0], ["Co", "8d", 0.2335, 0, 0.3111], ["Sn", "2a", 0, 0, 0.5974], ["Sn", "4b", 0, 0.5, 0.0859], ["Sn", "8c", 0.2142, 0.2142, 0.986]], "relaxed_in": "r²SCAN", "starting_structure": "a calculated one from the Alexandria database", "slab": {"atoms": 48, "thickness_A": 11.7, "surface_cell": {"a": 6.25, "b": 11.66, "gamma": 90.0}}}, "ground_state": {"method": "r²SCAN", "program": "dft", "energy_above_hull_meV_per_atom": 80, "magnetic_order": "antiferromagnetic"}, "notes_on_the_results": {"notes": ["The slab, or the cell that it's set against, may not have kept the crystal's state of spins and orbitals. So its figures are unreliable, and none is given as a value."], "on_the_method": {"known_error": "None applies, since it gives no value."}}, "run_times": {"this_property": ["The learned potential PET-OMat, first guess at the structure, which DFT may not use (24 atoms): 7 s on 4 vCPUs (Intel Xeon).", "The learned potential PET-OMat, screening and relaxations of candidate slabs, 4 runs (at most 96 atoms): from 50 s (1 face) to 3.2 min (8 faces) on 16 vCPUs (AMD EPYC), summing to 6.4 min.", "r²SCAN relaxation in a fixed cell, 6 runs (spin-polarised, cell with vacuum): from 4.7 min (48 atoms, 24 k-points, 7 steps) to 28 min (96 atoms, 15 k-points, 7 steps) on 16 vCPUs (AMD EPYC), summing to 71 min.", "r²SCAN single point, 10 runs (spin-polarised): from 2.9 min (24 atoms, 504 k-points) to 17 min (96 atoms, 35 k-points, cell with vacuum) on 16 vCPUs (AMD EPYC), summing to 73 min.", "Together these used 40 vCPU-hours.", "These runs were for 6 cuts of its faces together."]}}